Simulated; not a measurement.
{"formula": "Ca3Pt4Ga7", "space_group": "C2/m", "property": "Bader charges", "method": {"name": "r²SCAN, with Bader's analysis of the density", "program": "our DFT code", "known_error": "In our tests on over 100 crystals, our DFT code's and VASP's mean charges of an element differed by 0.01 e in the median, and by about 0.3 e at most, in perchlorates, where our DFT code's match a calculation with all the electrons."}, "notes": ["Sites are numbered by element in the order of the structure's list, and are given only where an element's atoms differ by 0.05 e or more.", "A Bader charge is not an oxidation state: in a salt it's usually smaller, and in an alloy it also counts how the atoms share the space.", "Our own script averages the atoms' charges, and gives any maximum of the density on a bond between two like atoms of a non-metal or metalloid to those atoms.", "Electrons between the atoms, as in an electride, count as an atom's unless the density has a maximum there.", "The values leave out spin–orbit coupling."], "values": {"mean_charges_e": {"Ca": 1.41, "Pt": -1.46, "Ga": 0.23}, "charges_of_unlike_sites_e": {"Ca1": 1.45, "Ca2": 1.38, "Pt1": -1.41, "Pt2": -1.51, "Ga1": -0.07, "Ga2": 0.25, "Ga3": 0.36, "Ga4": 0.23}, "mean_basin_volumes_Å3": {"Ca": 13.0, "Pt": 26.2, "Ga": 16.5}}, "structure": {"cell": {"a": 15.672, "b": 4.309, "c": 9.177, "beta": 123.37}, "sites": [["Ca", "2a", 0, 0, 0], ["Ca", "4i", 0.3033, 0, 0.2979], ["Pt", "4i", 0.1211, 0, 0.8438], ["Pt", "4i", 0.3423, 0, 0.7112], ["Ga", "2c", 0, 0, 0.5], ["Ga", "4i", 0.1541, 0, 0.4297], ["Ga", "4i", 0.3208, 0, 0.9693], ["Ga", "4i", 0.4977, 0, 0.2918]], "relaxed_in": "r²SCAN", "starting_structure": "a calculated one from the Alexandria database"}, "ground_state": {"method": "r²SCAN", "program": "our DFT code", "energy_above_hull_meV_per_atom": 41, "magnetic_order": "none"}, "run_times": {"this_property": ["Our DFT code, r²SCAN single point with Bader charges (14 atoms, 400 k-points): 22 s on 16 vCPUs (AMD EPYC)."]}}